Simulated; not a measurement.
{"formula": "AcPuTe2", "space_group": "R-3m", "property": "band gap", "method": {"name": "HSE06, without phonons or spin–orbit coupling", "program": "dft", "known_error": "In our tests HSE06 left no gap in two magnets that are measured to have one of about 1 eV or more."}, "notes": ["The calculation keeps the crystal's symmetry, so it could miss a gap that needs orbitals or charges to order, or atoms to pair.", "The remaining notes are on the crystal's structure and ground state.", "A partly filled 5f shell has several states in r²SCAN, and a calculation can end in one that is up to 0.1 eV per atom above the lowest, with another gap and another ranking of the magnetic orders. In our tests, r²SCAN's volumes for metals with moments on plutonium ran from 6% too small to 10% too large.", "The ground state's moments on plutonium are the spins alone, without the orbital moments that spin–orbit coupling brings. The real moments on plutonium, and their order, may be quite different, and in many such metals they vanish.", "DFT can miss strong correlation in the 5f bands of plutonium, so the real states at the Fermi level may be quite different.", "r²SCAN+rVV10 can give a metal moments that are too large, or that the real one lacks, and can choose the wrong order."], "caution": "Some of these results are doubtful; see the notes after them.", "values": {"band_gap_eV": 0.0}, "structure": {"cell": {"a": 4.583, "c": 22.652}, "sites": [["Ac", "3a", 0, 0, 0], ["Pu", "3b", 0, 0, 0.5], ["Te", "6c", 0, 0, 0.2443]], "relaxed_in": "r²SCAN+rVV10", "starting_structure": "a calculated one from the Alexandria database"}, "ground_state": {"method": "r²SCAN+rVV10", "program": "dft", "energy_above_hull_meV_per_atom": 0, "band_gap_eV": 0.0, "band_gap_with_spin_orbit_eV": 0.0, "magnetic_order": "ferromagnetic"}, "notes_on_the_results": {"notes": ["Neither spin has a gap at the Fermi level in HSE06.", "HSE06's state is the lower of two that were found with the d or f orbitals filled differently, by 79 meV per atom.", "The remaining notes are on the crystal's structure and ground state.", "Spin–orbit coupling takes the ground state's density of states at the Fermi level from 0.64 to 0.89 per eV per atom. So large a change may come from a sharp peak, and is then unreliable."]}, "run_times": {"this_property": ["HSE06 single point with band energies, 2 runs (4 atoms, 108 k-points, bands at 9 k-points, spin-polarised): 8.6 to 11 min each on 16 vCPUs (Intel Xeon).", "PBEsol+U single point, 3 runs (4 atoms, 25 k-points, spin-polarised): 8 to 11 s each on 4 vCPUs (Intel Xeon), summing to 27 s.", "PBEsol+U search for the lowest filling of the orbitals (4 atoms, 25 k-points, spin-polarised, light settings): 9 s on 4 vCPUs (Intel Xeon).", "HSE06 single point with band energies, with its SCF unconverged, 4 runs (4 atoms, 108 k-points, bands at 9 k-points, spin-polarised): 71 s to 2.4 min each on 16 vCPUs (Intel Xeon), summing to 7.1 min.", "Together these used 7.0 vCPU-hours."]}}